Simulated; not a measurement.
{"material": "amorphous Y₀.₈La₀.₂O₁.₅ on GaN", "family": "amorphous insulators on GaN and silicon carbide", "design": {"channel": "GaN", "host": "Y", "guest": "La", "share": 0.2, "nitrogen": 0}, "what": "one cell of amorphous Y₀.₈La₀.₂O₁.₅", "formula": "La8Y32O60", "method": "Quenched from the melt with the learned potential PET-MAD, which also gave the vibrations, and relaxed with its cell in r²SCAN (our DFT code). The gap with vibrations is from one snapshot, so its difference from the gap at rest is noisy. A gap is at Γ. It passes over one filled level for every 20 anions, and up to as many empty ones that are spread over fewer than ten atoms. The optical permittivity is from r²SCAN in VASP.", "check_against_measurements": {"summary": "Barriers for holes were compared with 18 photoemission values from three groups, mostly of simple oxides on GaN. A change of insulator within one group's values was 0.63 eV off, against 1.03 eV for predicting no change, but among the metal oxides alone it was hardly better than predicting no change. Barriers for electrons failed the same check (1.6 eV off, no better than no change), and oxynitrides, the interface's own dipole and the other properties are unchecked.", "properties": {"barrier for holes": {"bar": "missed, with an error in a change of 0.63 eV, where 0.5 was allowed and predicting no change gives 1.03", "least_change_taken_as_resolved": "0.65 eV"}}, "failed": {"barrier for electrons": "an error in a change of 1.63 eV, against a bar of 0.50 and 1.60 for predicting no change"}}, "known_limit": "Against 12 measured cases on GaN and SiC, ten of this method's conduction edges were within about 0.8 eV, as often high as low. MgO's was about 3 eV too low, and that of an oxide of Al and Ti 1.5 eV too high. So a change in the barrier for electrons between insulators was no better than predicting none.", "caveats": ["By our own rule, a cell is partly crystallised if its cations' strongest Bragg peak is over half a perfect crystal's. Glassy ones have 0.15 to 0.4 of it, and some lie between.", "The hybrid's gaps of these glasses can miss those of real films by about 2 eV either way. Silica's is 9.9 eV against a measured 8.9 (Afanas'ev and Stesmans, 2000), and MgO's barriers on GaN are 2.3 eV for holes and 0.1 for electrons, against a measured 1.2 and 2.8 (Supardan and colleagues, 2019)."], "quench_ps": 13.8, "partly_crystallised": false, "density_g_cm3": 5.23, "optical_permittivity_zz": 3.858, "gap_ev": {"r2scan": 3.917, "hse06": 4.888, "dielectric_dependent_pbe0": 5.703, "dielectric_dependent_pbe0_with_vibrations": 5.432}, "cations": {"La": {"anions_around": 6.625, "median_bond_angstrom": 2.462}, "Y": {"anions_around": 5.812, "median_bond_angstrom": 2.282}}, "largest_force_left_ev_angstrom": 0.03, "structure_from_learned_potential": {"lattice_angstrom": [[11.663, 0.0, 0.0], [0.0, 11.663, 0.0], [0.0, 0.0, 11.663]], "sites_fractional": [["O", 0.2762, 0.9531, 0.4068], ["Y", 0.5066, 0.3335, 0.1359], ["Y", 0.7841, 0.7683, 0.8656], ["Y", 0.2709, 0.4691, 0.8713], ["O", 0.5533, 0.8958, 0.6435], ["O", 0.3872, 0.3592, 0.761], ["O", 0.7816, 0.1927, 0.4099], ["Y", 0.0178, 0.1081, 0.2101], ["La", 0.042, 0.8991, 0.0191], ["Y", 0.6988, 0.5155, 0.3824], ["O", 0.8085, 0.4793, 0.0165], ["O", 0.3609, 0.3606, 0.0131], ["Y", 0.159, 0.039, 0.5119], ["Y", 0.0558, 0.2384, 0.954], ["O", 0.3186, 0.673, 0.3599], ["O", 0.4031, 0.0985, 0.9837], ["O", 0.1986, 0.8886, 0.9007], ["O", 0.8289, 0.3951, 0.5649], ["Y", 0.9864, 0.4208, 0.6862], ["O", 0.0528, 0.4646, 0.4832], ["Y", 0.7771, 0.088, 0.0241], ["La", 0.0111, 0.5857, 0.0328], ["O", 0.6642, 0.9785, 0.1463], ["O", 0.9541, 0.063, 0.9159], ["O", 0.6189, 0.6768, 0.3235], ["Y", 0.8685, 0.0426, 0.4807], ["O", 0.9015, 0.6622, 0.1895], ["Y", 0.2147, 0.765, 0.7523], ["O", 0.6773, 0.1856, 0.8692], ["Y", 0.6285, 0.5728, 0.0204], ["O", 0.3785, 0.4208, 0.2587], ["O", 0.2743, 0.938, 0.6568], ["Y", 0.3005, 0.7535, 0.0188], ["O", 0.9477, 0.751, 0.9401], ["O", 0.6381, 0.4116, 0.7127], ["O", 0.1706, 0.1593, 0.806], ["O", 0.1472, 0.7411, 0.12], ["Y", 0.2131, 0.8172, 0.2907], ["O", 0.5899, 0.3909, 0.9667], ["O", 0.8957, 0.98, 0.1463], ["O", 0.5304, 0.1657, 0.481], ["Y", 0.2369, 0.2815, 0.6587], ["Y", 0.7573, 0.3725, 0.8626], ["O", 0.0195, 0.1261, 0.3934], ["Y", 0.473, 0.4785, 0.6319], ["O", 0.1626, 0.2033, 0.1236], ["La", 0.2115, 0.5852, 0.5157], ["O", 0.1453, 0.9782, 0.1882], ["O", 0.1628, 0.4392, 0.7238], ["La", 0.5431, 0.8787, 0.0372], ["O", 0.5801, 0.6321, 0.588], ["O", 0.2944, 0.1688, 0.5186], ["Y", 0.2213, 0.3807, 0.147], ["O", 0.432, 0.185, 0.2463], ["O", 0.9284, 0.2861, 0.8165], ["O", 0.4187, 0.8377, 0.873], ["O", 0.3255, 0.4134, 0.5326], ["O", 0.4561, 0.6495, 0.0801], ["O", 0.354, 0.6346, 0.6893], ["Y", 0.642, 0.0323, 0.7533], ["O", 0.8237, 0.8806, 0.4161], ["O", 0.5633, 0.4072, 0.4668], ["O", 0.7901, 0.0934, 0.6474], ["O", 0.4684, 0.1097, 0.7398], ["O", 0.9134, 0.2265, 0.0917], ["Y", 0.4271, 0.0083, 0.5334], ["Y", 0.7937, 0.3605, 0.1558], ["Y", 0.9678, 0.1125, 0.7348], ["Y", 0.9483, 0.3114, 0.4423], ["O", 0.8552, 0.4257, 0.3175], ["La", 0.6486, 0.7978, 0.4848], ["Y", 0.3135, 0.0688, 0.1493], ["O", 0.3668, 0.8864, 0.1463], ["La", 0.6156, 0.0969, 0.3016], ["O", 0.7986, 0.7635, 0.6749], ["Y", 0.982, 0.5777, 0.3332], ["O", 0.0868, 0.4901, 0.2068], ["O", 0.0423, 0.238, 0.6047], ["La", 0.7915, 0.8133, 0.2136], ["Y", 0.3138, 0.021, 0.826], ["O", 0.8263, 0.6306, 0.4744], ["Y", 0.4544, 0.6012, 0.2622], ["O", 0.866, 0.5207, 0.7853], ["O", 0.697, 0.7459, 0.0474], ["O", 0.0007, 0.9665, 0.5961], ["O", 0.6368, 0.6464, 0.8358], ["O", 0.0895, 0.694, 0.6434], ["O", 0.669, 0.2213, 0.1409], ["Y", 0.4063, 0.2937, 0.4125], ["O", 0.2129, 0.641, 0.9], ["O", 0.7014, 0.9379, 0.8988], ["O", 0.0742, 0.7311, 0.4028], ["Y", 0.5052, 0.7404, 0.7381], ["Y", 0.4851, 0.2502, 0.879], ["La", 0.6766, 0.2648, 0.5761], ["O", 0.1255, 0.4115, 0.9799], ["Y", 0.7489, 0.5733, 0.6558], ["O", 0.6236, 0.4703, 0.2024], ["O", 0.5478, 0.941, 0.4013], ["Y", 0.9494, 0.7743, 0.5509]]}, "structure_after_r2scan": {"lattice_angstrom": [[11.534, -0.072, -0.091], [-0.072, 11.558, 0.462], [-0.091, 0.462, 11.728]], "sites_fractional": [["O", 0.2806, 0.9478, 0.4291], ["Y", 0.5078, 0.3378, 0.13], ["Y", 0.7865, 0.7876, 0.8639], ["Y", 0.2724, 0.4759, 0.8465], ["O", 0.5448, 0.8977, 0.651], ["O", 0.3825, 0.3525, 0.7557], ["O", 0.7872, 0.2141, 0.3941], ["Y", 0.022, 0.1006, 0.215], ["La", 0.0342, 0.865, 0.0588], ["Y", 0.725, 0.5211, 0.3851], ["O", 0.8073, 0.4724, 0.0198], ["O", 0.3591, 0.3602, 0.0006], ["Y", 0.1567, 0.031, 0.5209], ["Y", 0.0563, 0.2203, 0.9508], ["O", 0.3396, 0.6647, 0.3804], ["O", 0.4035, 0.0905, 0.9842], ["O", 0.1919, 0.8854, 0.9342], ["O", 0.8412, 0.4068, 0.5475], ["Y", 0.9779, 0.4106, 0.6891], ["O", 0.0839, 0.4723, 0.4368], ["Y", 0.779, 0.0847, 0.0274], ["La", 0.9948, 0.5576, 0.9803], ["O", 0.6644, 0.9758, 0.1539], ["O", 0.9506, 0.0487, 0.9236], ["O", 0.6295, 0.6809, 0.3217], ["Y", 0.8668, 0.0559, 0.4852], ["O", 0.9279, 0.7039, 0.1602], ["Y", 0.1323, 0.7822, 0.7827], ["O", 0.6677, 0.1857, 0.8697], ["Y", 0.6347, 0.5752, 0.0248], ["O", 0.3732, 0.418, 0.2452], ["O", 0.2435, 0.9301, 0.6789], ["Y", 0.2977, 0.7414, 0.0292], ["O", 0.9729, 0.7594, 0.8939], ["O", 0.6462, 0.4123, 0.7081], ["O", 0.1628, 0.1515, 0.8047], ["O", 0.1694, 0.7139, 0.1615], ["Y", 0.2424, 0.8183, 0.3067], ["O", 0.5841, 0.3986, 0.9591], ["O", 0.8982, 0.9749, 0.1553], ["O", 0.5352, 0.1735, 0.4807], ["Y", 0.2368, 0.2776, 0.6536], ["Y", 0.7489, 0.3653, 0.8707], ["O", 0.0239, 0.1302, 0.394], ["Y", 0.4751, 0.4772, 0.6279], ["O", 0.1663, 0.1968, 0.1187], ["La", 0.2082, 0.5897, 0.5338], ["O", 0.149, 0.9691, 0.1984], ["O", 0.1598, 0.44, 0.7001], ["La", 0.5427, 0.8731, 0.0437], ["O", 0.5705, 0.6437, 0.6066], ["O", 0.29, 0.1682, 0.517], ["Y", 0.2209, 0.3769, 0.1237], ["O", 0.4333, 0.1833, 0.2426], ["O", 0.9192, 0.2733, 0.8152], ["O", 0.4198, 0.8382, 0.886], ["O", 0.3295, 0.4104, 0.5278], ["O", 0.4648, 0.6493, 0.0891], ["O", 0.3585, 0.6034, 0.7119], ["Y", 0.6312, 0.0386, 0.754], ["O", 0.8134, 0.9011, 0.4159], ["O", 0.5644, 0.4257, 0.4554], ["O", 0.7831, 0.1003, 0.6464], ["O", 0.4558, 0.1099, 0.7399], ["O", 0.9142, 0.221, 0.0909], ["Y", 0.4263, 0.016, 0.5384], ["Y", 0.8038, 0.3537, 0.1696], ["Y", 0.9653, 0.1038, 0.7404], ["Y", 0.9669, 0.3282, 0.4319], ["O", 0.8763, 0.4557, 0.3042], ["La", 0.6383, 0.8014, 0.4908], ["Y", 0.3168, 0.0649, 0.1472], ["O", 0.3702, 0.8791, 0.1556], ["La", 0.6174, 0.0992, 0.3014], ["O", 0.7973, 0.7782, 0.6766], ["Y", 0.0374, 0.5968, 0.2784], ["O", 0.0703, 0.4727, 0.1551], ["O", 0.0355, 0.2403, 0.6032], ["La", 0.784, 0.8103, 0.2265], ["Y", 0.3084, 0.0083, 0.8343], ["O", 0.8082, 0.6483, 0.4913], ["Y", 0.4643, 0.5889, 0.2757], ["O", 0.8723, 0.5125, 0.7951], ["O", 0.7094, 0.7467, 0.0468], ["O", 0.9926, 0.9623, 0.6041], ["O", 0.6437, 0.6564, 0.8394], ["O", 0.0676, 0.6815, 0.6485], ["O", 0.6697, 0.2238, 0.134], ["Y", 0.4038, 0.2994, 0.4086], ["O", 0.1993, 0.6395, 0.9061], ["O", 0.6985, 0.9452, 0.9019], ["O", 0.082, 0.7378, 0.4027], ["Y", 0.4876, 0.737, 0.7497], ["Y", 0.479, 0.2465, 0.8809], ["La", 0.6841, 0.2769, 0.5672], ["O", 0.12, 0.3996, 0.9467], ["Y", 0.745, 0.592, 0.6736], ["O", 0.6313, 0.4652, 0.203], ["O", 0.5348, 0.9489, 0.4068], ["Y", 0.9443, 0.774, 0.5362]]}, "run_times": ["r²SCAN and HSE06 on the channel's crystal in our DFT code (4 atoms): 11 s on 16 vCPUs (Intel Xeon).", "melt, quench and vibrations of the glass with PET-MAD, 6 runs (100 atoms): 1,432 to 2,539 s each on 4 vCPUs (AMD EPYC).", "r²SCAN relaxation of the glass in our DFT code, 6 runs (100 atoms): 116 to 353 s each on 16 vCPUs (AMD EPYC, Intel Xeon).", "levels of the glass in our DFT code, once with HSE06 and twice with dielectric-dependent PBE0, 6 runs (100 atoms): 245 to 661 s each on 16 vCPUs (AMD EPYC, Intel Xeon).", "melt and quench of the insulator on the channel with PET-MAD, 10 runs (277 atoms): 1,016 to 1,407 s each on 16 vCPUs (AMD EPYC, Intel Xeon).", "r²SCAN relaxation of the stack in our DFT code, 10 runs (367 atoms): 399 to 888 s each on 16 vCPUs (AMD EPYC, Intel Xeon)."]}